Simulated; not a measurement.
{"formula": "Ca2MgTeO6", "space_group": "C2/m", "property": "band gap under pressure", "method": {"name": "r²SCAN, from cells of slightly less and more volume with the shape and atoms relaxed, at 0 K", "program": "dft", "known_error": "In our tests of r²SCAN on nine mostly stiff crystals without moments, the gap's dE/d ln V was on average 1.0 eV from the measured one and its dE/dP 7 meV per GPa, though a soft crystal's error per GPa can be many times that."}, "notes": ["The slopes leave out spin–orbit coupling, which can change them.", "The remaining notes are on the crystal's structure and ground state.", "The gap in r²SCAN is typically 20 to 30% too narrow, by our tests."], "values": {"gap_slope_with_pressure_meV_per_GPa": 61.7, "gap_slope_with_log_volume_eV": -8.51, "least_direct_gap_slope_with_log_volume_eV": -8.17, "hydrostatic_bulk_modulus_GPa": 138}, "structure": {"cell": {"a": 9.478, "b": 5.489, "c": 5.502, "beta": 125.11}, "sites": [["Ca", "4i", 0.249, 0, 0.7338], ["Mg", "2a", 0, 0, 0], ["Te", "2d", 0, 0.5, 0.5], ["O", "4i", 0.2618, 0, 0.1683], ["O", "8j", 0.0517, 0.2562, 0.3126]], "relaxed_in": "r²SCAN", "starting_structure": "a calculated one, made by putting other elements into a structure from the Materials Project or the Crystallography Open Database and relaxing it with the learned potential PET-OMat"}, "ground_state": {"method": "r²SCAN", "program": "dft", "energy_above_hull_meV_per_atom": 19, "band_gap_eV": 3.96, "band_gap_with_spin_orbit_eV": 3.97, "magnetic_order": "none"}, "notes_on_the_results": {"notes": ["With 2% less and more volume (steps of 0.02 in ln V), and the shape and atoms relaxed, the pressure changes by +2.89 and −2.63 GPa, which is a bulk modulus of 138 GPa. Each 1% of volume changes a by 0.34%, b by 0.35% and c by 0.25%, and the angles too.", "The r²SCAN gap changes by +173 meV when squeezed and by −168 meV when stretched, so dE/d ln V is −8.51 eV and dE/dP is 61.7 meV per GPa.", "The least direct gap changes by +166 meV when squeezed and by −161 meV when stretched, so its dE/d ln V is −8.17 eV and its dE/dP is 59.2 meV per GPa.", "The remaining notes are on the crystal's structure and ground state.", "The crystal lies 19 meV per atom above another structure of this formula, one from Alexandria in space group P2_1/c."]}, "run_times": {"this_property": ["r²SCAN relaxation in a fixed cell, 7 runs (10 atoms, 7×7×7 k-mesh): from 8 s (1 step) to 14 s (4 steps) on 16 vCPUs (AMD EPYC), summing to 79 s.", "r²SCAN single point with band energies, 3 runs (10 atoms): from 11 s to 13 s (both of those: 72 k-points, bands at 81 k-points) on 4 vCPUs (AMD EPYC), summing to 36 s.", "Together these used 23 vCPU-minutes."]}}